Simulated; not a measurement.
{"formula": "Y5Si2As2", "space_group": "Cmce", "property": "optical response and colour of a metal", "method": {"name": "r²SCAN", "program": "dft", "known_error": "In our tests on 21 metals, its reflectance near 633 nm missed the measured one by 4 percentage points in the median, but by 19 to 28 in copper, TiN and AuAl₂, and in an earlier test by 38 in VN."}, "notes": ["The spectrum is that of independent particles, without local fields or spin–orbit coupling. The free electrons' damping isn't calculated, but taken as 0.1 eV. The transitions between bands are smeared by 0.1 eV, and their lifetimes, which would smooth peaks and dips, are left out.", "A reflectance is a flat surface's at normal incidence, and the colour is that of its mirror reflection in daylight. They and ε are means over polarisations. The film is free-standing and has that mean ε, and the sunlight is AM1.5G. The sphere is far smaller than the wavelength, and a value for a range is a mean over photon energy.", "The lowest plasmon is taken as the first energy at which ε₁ rises through zero with an ε₂ under 2, or under 5 if that zero is sharp. The strongest peak of energy loss can lie far higher. Over 8 eV ε₁ often grazes zero, so the plasmon can be many eV wide, and another zero could have counted. Its energy hasn't been tested against measurement."], "values": {"unscreened_plasma_energy_of_free_electrons_eV": 2.12, "least_unscreened_plasma_energy_over_polarisations_eV": 1.65, "polarisation_of_plasmon_and_onset": "along c", "lowest_plasmon_eV": 15.27, "interband_onset_eV": null, "reflectance_percent": {"450 nm": 37, "550 nm": 41, "633 nm": 43, "650 nm": 43}, "permittivity_at_633_nm": {"ε1": 7.1, "ε2": 14}, "interband_ε2": {"0.5 eV": 32, "0.75 eV": 17, "1 eV": 14, "1.25 eV": 8.7, "1.5 eV": 11, "2 eV": 14, "3 eV": 10, "5 eV": 10}, "colour_CIELAB": {"L*": 70, "a*": 2, "b*": 5, "C*": 5}, "sunlight_absorbed_by_an_opaque_piece_percent": 58, "daylight_through_a_10_nm_film_percent": 34, "width_of_hyperbolic_range_eV": 0.0, "absorption_of_a_small_sphere_in_water_um2_per_um3": {"400 to 700 nm": 14, "700 to 1350 nm": 6.7}, "mean_interband_ε2_from_800_to_2500_nm": 15}, "structure": {"cell": {"a": 14.546, "b": 7.614, "c": 7.663}, "sites": [["Y", "4a", 0, 0, 0], ["Y", "16g", 0.1351, 0.1698, 0.3337], ["Si", "8f", 0, 0.1234, 0.6234], ["As", "8d", 0.2017, 0, 0]], "relaxed_in": "r²SCAN", "starting_structure": "a calculated one from the Alexandria database"}, "ground_state": {"method": "r²SCAN", "program": "dft", "energy_above_hull_meV_per_atom": 34, "magnetic_order": "none"}, "notes_on_the_results": {"notes": ["The free electrons' plasma energy is 2.12 eV (1.6 along a, 2.3 along b and 2.3 along c). The plasmon is given for light polarised along c, where the crystal conducts best. That polarisation's ε₁ first rises through zero at 0.79 eV, but with an ε₂ of 19 that is too damped to count as a plasmon. The lowest zero that is sharp, or has little loss, is the plasmon at 15.27 eV.", "Up to 8 eV, the mean ε₂ of the transitions between bands has a local peak of 14 at 1.8 eV. For light polarised along c, the ε₂ of the transitions between bands is already over 1 at 0.3 eV, the lowest energy that is looked at, so no onset is given. A clear window, in which it stays under 1 just above the plasmon, is looked for only where the plasmon lies under 5 eV.", "At 633 nm, depending on the polarisation, it reflects 41% along a, 41% along b and 47% along c, a contrast of 6 points.", "Between 0.5 and 5 eV, a small sphere of it in water absorbs with its most prominent peak at 1.20 eV, where its cross-section for each volume is 8.3 μm² per μm³ and ε is 1.9 + 9.5i for the polarisation that absorbs most. By 5 eV that cross-section has risen further, to 43. The sphere's plasmon needs ε₁ near −3.5 and a small ε₂.", "From 4.91 eV to 5.66 eV, ε₁ is negative for one polarisation and positive for another, and that is the widest of several such stretches. But to count as hyperbolic it has to be larger in size than ε₂ in both, and no such range is 0.05 eV wide. Within that stretch it comes nearest at 5.08 eV, where ε is −0.63 + 9.9i along a, 1.8 + 9.7i along b and 2.0 + 10i along c."]}, "run_times": {"this_property": ["r²SCAN single point with independent-particle optics (18 atoms, 144 k-points, 36-point k-mesh for the optics, 262 bands, k·p interpolation between the k-points): 40 s on 16 vCPUs (AMD EPYC)."]}}